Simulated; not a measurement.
{"formula": "Np2O4F", "space_group": "R-3m", "property": "magnetic ground state among collinear orders", "method": {"name": "r²SCAN", "program": "dft", "known_error": "On compounds of Ce, Yb and the actinides in our tests, it told rightly whether a magnet has a net moment or is an antiferromagnet in 29 of 41, and gave moments to 30 of 43 that have no magnetic order."}, "notes": ["The moments are spins alone, and a site's is that within a sphere whose radius is about 0.4 of its atom's shortest bond.", "A label such as O1 counts that element's sites, in the structure's order.", "The values with spin–orbit coupling rest on a further run, with no atom moved and the spins started along c. All the others leave it out. A small change in an actinide's spin doesn't show that the coupling matters little.", "The polarisation is averaged over about 0.1 eV.", "A partly filled 5f shell has several states in r²SCAN, and a calculation can end in one that is up to 0.1 eV per atom above the lowest, with another gap and another ranking of the magnetic orders.", "The moments on neptunium are the spins alone, without the orbital moment, which opposes the spin and is usually as large or larger. The real moments on neptunium, and their order, may be quite different, or they may vanish.", "r²SCAN can give a metal moments that are too large, or that the real one lacks, and can choose the wrong order."], "caution": "Some of these results are doubtful; see the notes after them.", "values": {"magnetic_order": "ferromagnetic", "kind_of_order_is_decided_in_this_method": false, "net_moment_μB_per_formula_unit": 5.0, "magnetisation_T": 0.62, "site_moments_μB": {"Np": 2.29, "O1": -0.05, "O2": -0.1}, "spin_polarisation_at_fermi_level_percent": 100, "whole_band_gap_of_the_insulating_spin_eV": 3.5, "with_spin_orbit": {"sizes_of_spin_moments_μB": {"Np": 2.15}, "net_spin_moment_μB_per_formula_unit": 4.74}, "without_it_on_the_same_k_points": {"sizes_of_spin_moments_μB": {"Np": 2.29}, "net_spin_moment_μB_per_formula_unit": 5.0}, "list_of_orders": [{"order": "spins opposed in none of the Np–Np pairs at 3.76 Å, none at 3.85 Å and all at 4.54 Å", "energy_meV_per_magnetic_atom": -0.2}, {"order": "parallel spins", "energy_meV_per_magnetic_atom": 0}, {"order": "spins opposed in none of the Np–Np pairs at 3.76 Å, all at 3.85 Å and all at 4.54 Å", "energy_meV_per_magnetic_atom": 13.4}, {"order": "spins opposed in none of the Np–Np pairs at 3.76 Å, all at 3.85 Å and none at 4.54 Å", "energy_meV_per_magnetic_atom": 13.8}]}, "structure": {"cell": {"a": 3.755, "c": 23.168}, "sites": [["Np", "6c", 0, 0, 0.098], ["O", "6c", 0, 0, 0.1998], ["O", "6c", 0, 0, 0.4073], ["F", "3a", 0, 0, 0]], "relaxed_in": "r²SCAN", "starting_structure": "a calculated one from the Alexandria database"}, "ground_state": {"method": "r²SCAN", "program": "dft", "energy_above_hull_meV_per_atom": 86}, "notes_on_the_results": {"notes": ["By their coarse meshes of k-points, the list's energies can be several meV off.", "The magnetic order is undecided, since the lowest states are too close to rank with confidence. One of them has opposed spins and no net moment, and the values are for another. The pairs that F bridges at over 140° are Np–F–Np at 4.54 Å (180°).", "No state is clearly lower than this one, of those found from 15 collinear starts. The list's distances and energies, per Np, are from rougher runs with fewer k-points, on the structure relaxed from parallel spins. With the full k-points, and relaxed only where that promised a gain, the best other state lies 0.2 meV per Np lower. That is so slight that parallel spins are shown by convention. The list leaves out further states, from +24 up.", "It is a half-metal, with its gap in the minority spin. r²SCAN puts the filled 5f levels of neptunium too high and the empty ones too low, which can close a gap, and then makes its magnetic order and spin polarisation unreliable. Such salts are usually insulators, so the real crystal may well have a gap."]}}